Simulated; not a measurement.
{"formula": "BaF2", "space_group": "Fm-3m", "property": "the electronic and static permittivities, Born charges and optical vibrations at Γ", "method": {"name": "the dielectric response, starting from the crystal as relaxed in RPBE", "program": "our DFT code", "run_in": "RPBE", "as_run": ["Our DFT code calculated the response to a field and the vibrations at Γ by perturbation theory in RPBE, for the relaxed crystal."], "by_quantity": ["birefringence: RPBE, of the electrons alone, at long wavelengths; in size", "refractive index: RPBE, of the electrons alone, at long wavelengths"], "in_general": "Perturbation theory gives the electronic permittivity and, except in most magnets, the Born charges. Where it can't take the ground state's functional, another stands in. Harmonic vibrations give the ions' part. Against measurements, r²SCAN's electronic permittivity was typically 5% off (HSE06's 2%), at worst 31% high or 66% low, and the top frequency 3%. Across 120 crystals, r²SCAN's static permittivity was typically 4% off below 20, and 21% above. Our DFT code gives the electrons' response and force constants. A repeat uses VASP. Our own scripts take slopes where runs give only forces or Berry phases, impose symmetry and sum rules, find the modes, and apply Gonze and Lee's formulas."}, "notes": ["Our DFT code calculated the response to a field and the vibrations at Γ by perturbation theory in RPBE, for the relaxed crystal."], "structure": {"cell": {"a": 6.358}, "sites": [["Ba", "4a", 0, 0, 0], ["F", "8c", 0.25, 0.25, 0.25]], "relaxed_in": "RPBE", "starting_structure": "a measured one from the Crystallography Open Database"}, "values": {"electronic_permittivity": 2.27, "static_permittivity": 10.8, "refractive_index": 1.506, "birefringence": 0, "lowest_optical_vibration_at_Γ_in_cm⁻¹": 141, "highest_vibration_at_Γ_without_the_longitudinal_shift_in_cm⁻¹": 215, "highest_vibration_at_Γ_with_the_longitudinal_shift_in_cm⁻¹": 308}, "notes_on_the_results": {"notes": ["Electronic permittivity ε∞, with the ions held: 2.27. Well below the gap and above the vibrations, the mean gives a refractive index of 1.506.", "Born charges in e, as means over directions: Ba +2.57, F −1.29.", "Static permittivity, with the ions free and the cell held: 10.8. The ions' part comes from the vibration at 141 cm⁻¹, whose kinetic energy is 78% F and 22% Ba.", "Optical vibrations at Γ, without the longitudinal shift, in cm⁻¹: 141* (×3), 215 (×3). Those marked * are infrared-active. The lowest one's kinetic energy is 78% F and 22% Ba, and the highest one's 100% F. With the field that a long polar wave brings, the highest frequency in any direction is 308 cm⁻¹, and that vibration's kinetic energy is 78% F and 22% Ba."]}, "run_times": {"this_calculation": ["Our DFT code, RPBE DFPT Γ-point phonons, permittivity and Born charges with their ground state (3 atoms, 5×5×5 k-mesh): 4 s on 4 vCPUs (AMD EPYC)."]}}